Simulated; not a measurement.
{"formula": "CsRbTiBr6", "space_group": "P312", "property": "relaxed structure and formation energy", "method": {"name": "r²SCAN+rVV10", "program": "dft"}, "notes": ["A learned potential took the relaxation's first steps, and DFT finished it. No distortion of lower symmetry was looked for, except any that an order of spins or orbitals brings, so the crystal may be unstable against one.", "The hull is built from a list of measured and predicted phases of these elements, in the same method. Most of those were relaxed by a learned potential and then loosely by DFT, which in a few left the potential's cell as it was.", "In our tests the cohesive energies of 22 transition metals missed by 0.4 eV per atom on average, and a compound carries its elements' errors in proportion.", "Our list of phases has no other structure of this formula, so none was compared.", "The gap of a halide in r²SCAN+rVV10 is typically 25 to 35% too narrow, by our tests."], "values": {"formation_energy_eV_per_atom": -1.608, "energy_above_hull_meV_per_atom": 129, "cohesive_energy_eV_per_atom": 3.32, "band_gap_eV": 1.98, "gap_is_direct": true, "least_direct_gap_eV": 1.98, "density_g_per_cm3": 3.38, "volume_Å3_per_atom": 40.72, "magnetic_order": "none", "dimensions_of_bonding": 3, "is_polar": false, "nearest_neighbours_Å": {"Ti–Br": 2.52, "Rb–Br": 3.37, "Cs–Br": 3.56}, "neighbours": {"Cs": "6 Br at 3.56 Å [CsBr₆ octahedron, angles 71 to 97°]", "Rb": "6 Br at 3.37 Å", "Ti": "6 Br at 2.52 Å [TiBr₆ octahedron]", "Br": "1 Ti at 2.52 Å, 1 Rb at 3.37 Å and 1 Cs at 3.56 Å"}, "lowest_mixture_of_other_formulas": [{"formula": "Cs2TiBr6", "space_group": "Fm-3m", "share_of_atoms": 0.5, "formation_energy_eV_per_atom": -1.765, "structure_is_by_analogy": true}, {"formula": "Rb2TiBr6", "space_group": "Fm-3m", "share_of_atoms": 0.5, "formation_energy_eV_per_atom": -1.71, "structure_is_by_analogy": true}], "energy_above_that_mixture_meV_per_atom": 129}, "structure": {"cell": {"a": 8.048, "c": 6.534}, "sites": [["Cs", "1a", 0, 0, 0], ["Rb", "1d", "1/3", "2/3", 0.5], ["Ti", "1f", "2/3", "1/3", 0.5], ["Br", "6l", 0.4148, 0.0774, 0.7249]], "relaxed_in": "r²SCAN+rVV10", "before_relaxation": {"source": "a calculated one from the Alexandria database", "space_group": "P312", "cell": {"a": 8.135, "c": 7.083}, "sites": [["Cs", "1a", 0, 0, 0], ["Rb", "1d", "1/3", "2/3", 0.5], ["Ti", "1f", "2/3", "1/3", 0.5], ["Br", "6l", 0.4135, 0.0799, 0.709]]}}, "notes_on_the_results": {"notes": ["The formation energy is relative to bcc Cs, bcc Rb, ω-Ti (lower in r²SCAN+rVV10 than its usual form) and solid Br₂.", "No moments survive from a start with parallel spins.", "The band gap is direct, at Γ. The valence bands are as high at a point near k = (0.53, −0.13, 0.29), to within 0.01 eV. Here k is in the reciprocal axes of the conventional cell."], "on_the_method": {"known_error": "On compounds with a large volume per atom in our tests, it missed measured formation enthalpies by 0.06 eV per atom and volumes by 1.7% on average. Its competing phases and elements may have used any of our builds. Put on one zero, their energies agreed within 0.13 meV per atom in nine of ten, but about one magnetic run in fifty ended in another state."}}, "run_times": {"relaxation_and_ground_state": ["The learned potential PET-MAD, first guess at the structure, which DFT may not use (9 atoms): 9 s on 4 vCPUs (AMD EPYC).", "r²SCAN+rVV10 single point (9 atoms, 36 k-points, spin-polarised): 17 s on 4 vCPUs (Intel Xeon).", "r²SCAN+rVV10 relaxation (9 atoms, 36 k-points, 6 steps): 30 s on 4 vCPUs (Intel Xeon).", "r²SCAN+rVV10 relaxation (9 atoms, 150 k-points, 2 steps): 15 s on 16 vCPUs (Intel Xeon).", "r²SCAN+rVV10 single point with band energies (9 atoms, 36 k-points, bands at 44 k-points): 12 s on 16 vCPUs (Intel Xeon).", "r²SCAN+rVV10 single point with band energies (9 atoms, 36 k-points, bands at 15 k-points): 25 s on 4 vCPUs (Intel Xeon).", "Together these used 13 vCPU-minutes."]}}